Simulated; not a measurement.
{"formula": "V5Si", "space_group": "Cmmm", "property": "electric field gradients and quadrupole couplings", "method": {"name": "r²SCAN", "program": "dft", "known_error": "In our tests on 74 crystals, 83 quadrupole couplings of various elements lay typically 10% from the measured ones, and within 25% four times in five, though small ones can be far off."}, "notes": ["The gradients are for atoms at rest. Vzz is the tensor's principal value of largest size. A coupling is the size of eQVzz/h, for the isotope's tabulated quadrupole moment Q (Stone, IAEA, INDC(NDS)-0833, 2021). A site's number counts its element's sites in the structure's order."], "caution": "Some of these results are doubtful; see the notes after them.", "structure": {"cell": {"a": 4.222, "b": 8.736, "c": 4.247}, "sites": [["V", "2a", 0, 0, 0], ["V", "4i", 0, 0.3309, 0], ["V", "4j", 0, 0.1719, 0.5], ["Si", "2c", 0.5, 0, 0.5]], "relaxed_in": "r²SCAN", "starting_structure": "a calculated one from the Alexandria database"}, "values": {"sites": {"V1": {"Vzz_1e21_V_per_m2": -3.91, "asymmetry": 0.11, "Vzz_axis": "along b", "isotope": "51V", "quadrupole_coupling_size_MHz": 4.92, "highest_NQR_line_MHz": 1.05}, "V2": {"Vzz_1e21_V_per_m2": -1.08, "asymmetry": 0.76, "Vzz_axis": "along a", "isotope": "51V", "quadrupole_coupling_size_MHz": 1.35, "highest_NQR_line_MHz": 0.272}, "V3": {"Vzz_1e21_V_per_m2": 2.33, "asymmetry": 0.58, "Vzz_axis": "along b", "isotope": "51V", "quadrupole_coupling_size_MHz": 2.93, "highest_NQR_line_MHz": 0.605}, "Si": {"Vzz_1e21_V_per_m2": 0.16, "asymmetry": 0.59}}}, "ground_state": {"method": "r²SCAN", "program": "dft", "energy_above_hull_meV_per_atom": 103, "magnetic_order": "none"}, "notes_on_the_results": {"notes": ["By Löwdin's projections, V1's d orbitals hold 4.02 electrons, and dxy + dx²−y² − (dxz + dyz)/2 − dz² is −0.17, with z along the axis of Vzz; V2's d orbitals hold 4.02 electrons, and dxy + dx²−y² − (dxz + dyz)/2 − dz² is −0.09, with z along the axis of Vzz; V3's d orbitals hold 4.05 electrons, and dxy + dx²−y² − (dxz + dyz)/2 − dz² is +0.11, with z along the axis of Vzz. These counts move charge from anions to cations, so they compare only between sites with like neighbours, and to about 0.03 electron. A positive imbalance makes Vzz more positive, but uneven p orbitals, which aren't counted, often outweigh it.", "At Si, a coarser mesh of k-points may change the gradient by up to a quarter, or by 0.04 × 10²¹ V/m² where it is small.", "The remaining notes are on the crystal's structure and ground state.", "Another structure of this formula, one from Alexandria in space group Cmmm too but with its atoms arranged differently, lies 33 meV per atom below the crystal."]}, "run_times": {"this_property": ["r²SCAN single point with electric field gradients (6 atoms, 5,120 k-points): 17 s on 16 vCPUs (AMD EPYC).", "r²SCAN single point with electric field gradients (6 atoms, 2,430 k-points): 23 s on 4 vCPUs (AMD EPYC).", "r²SCAN single point (6 atoms, 1,152 k-points): 23 s on 4 vCPUs (AMD EPYC).", "Together these used 7.6 vCPU-minutes."]}}